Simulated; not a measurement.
{"formula": "Ca2NiZn", "space_group": "P2_1/m", "property": "surface energy and work function", "of": {"face": "(0 0 1)", "termination": "Ca, with Zn at 1.14 Å beneath it as cut"}, "method": {"name": "r²SCAN on a slab", "program": "dft", "known_error": "In our r²SCAN tests, work functions were 0.2 eV too low on average and up to 0.7 (37 faces of 16 crystals), and five elements' mean surface energies within 21% of measurement; compounds' are untested."}, "notes": ["The slab has no spin, so any moment that Ni would take up at the face is left out.", "The surface stress is rough: in our test on one face of a metal, it went from 0.8 to 1.9 N/m with the mesh and the thickness.", "The cut breaks 16.5 Ca–Zn (3.14 Å), 8.3 Ca–Ca (3.66 Å) and 8.3 Ca–Ni (2.98 Å) bonds per nm², for the two new faces together.", "The slab is bare and stoichiometric. A learned potential (PET-OMat) chose its cut and starting positions, from which r²SCAN relaxed it. A reconstruction may have been missed, and no other thickness was tried."], "values": {"surface_energy_J_per_m2": 0.8, "work_function_eV": 2.55, "tensile_surface_stress_averaged_over_directions_N_per_m": 1.1, "outer_atoms_move_out_from_slab_middle_A": {"Ca": -0.15}}, "structure": {"cell": {"a": 5.825, "b": 4.16, "c": 8.319, "beta": 109.05}, "sites": [["Ca", "2e", 0.2013, 0.25, 0.4229], ["Ca", "2e", 0.7243, 0.25, 0.9347], ["Ni", "2e", 0.1778, 0.25, 0.7759], ["Zn", "2e", 0.6573, 0.25, 0.2785]], "relaxed_in": "r²SCAN", "starting_structure": "a calculated one from the Alexandria database", "slab": {"atoms": 16, "thickness_A": 15.7, "surface_cell": {"a": 4.16, "b": 5.83, "gamma": 90.0}}}, "ground_state": {"method": "r²SCAN", "program": "dft", "energy_above_hull_meV_per_atom": 17, "magnetic_order": "none"}, "run_times": {"this_property": ["The learned potential PET-OMat, first guess at the structure, which DFT may not use (8 atoms): 9 s on 4 vCPUs (Intel Xeon).", "The learned potential PET-OMat, screening and relaxations of candidate slabs, 3 runs (at most 112 atoms): from 31 s (1 face) to 1.8 min (14 faces) on 16 vCPUs, summing to 3.0 min.", "r²SCAN relaxation in a fixed cell, 3 runs (cell with vacuum, 4 steps): from 21 s (16 atoms, 63 k-points) to 66 s (24 atoms, 45 k-points) on 16 vCPUs (Intel Xeon), summing to 2.2 min.", "r²SCAN single point, 6 runs: from 22 s (24 atoms, 91 k-points, cell with vacuum) to 40 s (8 atoms, 1,092 k-points) on 16 vCPUs, summing to 3.1 min.", "Together these used 2.2 vCPU-hours.", "These runs were for 3 cuts of its faces together."]}}